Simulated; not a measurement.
{"formula": "MgSiO3", "space_group": "C2/c", "property": "point defect", "of": {"defect": "Mg on Si's site"}, "method": {"name": "HSE06 supercell at one k-point, with the atoms held where r²SCAN left them after a search in PBEsol, and corrected for its size", "program": "VASP 6.6.1, with our DFT code for the band gap and the permittivities, and pydefect 0.10.1 for the correction", "known_error": "This sort of defect wasn't checked systematically, but donors' levels deeper than 0.1 eV were 0.3 eV from measured ones on average, and anion vacancies' 0.5 eV."}, "notes": ["Charges from +4 to −2 were calculated, in a supercell of 80 atoms whose images lie 9.6 Å apart. There, at one mean-value k-point, away from Γ, VASP relaxed 25 defect structures with PBEsol, and then, with r²SCAN, the best at each charge that the defect held. A relaxation stops, often at its first step in the second functional, once it is predicted to gain under 4 meV more in the first or 8 meV in the second, and that gain is counted. One that runs out of steps may have up to 50 meV left. The size correction (after Kumagai and Oba) uses a static permittivity of 6.1 to 8.3 by axis.", "The remaining notes are on the crystal's structure and ground state.", "A real form can lie above another if it is made at high pressure or temperature. DFT can also misrank two forms, as r²SCAN puts rutile above anatase, and hcp Co above bcc.", "The gap in r²SCAN is typically 20 to 30% too narrow, by our tests."], "caution": "Some of these results are doubtful; see the notes after them.", "values": {"stable_charges": null, "transition_levels": null}, "structure": {"cell": {"a": 9.39, "b": 8.818, "c": 4.993, "beta": 102.45}, "sites": [["Mg", "4e", 0, 0.0958, 0.25], ["Mg", "4e", 0, 0.7286, 0.25], ["Si", "8f", 0.2017, 0.4095, 0.2853], ["O", "8f", 0.1211, 0.2656, 0.1322], ["O", "8f", 0.1218, 0.0916, 0.6408], ["O", "8f", 0.1469, 0.4419, 0.5785]], "relaxed_in": "r²SCAN", "starting_structure": "a calculated one from the Materials Project"}, "ground_state": {"method": "r²SCAN", "program": "our DFT code", "energy_above_hull_meV_per_atom": 9, "magnetic_order": "none"}, "notes_on_the_results": {"notes": ["VASP then ran HSE06 on five of the defect's structures and on the perfect cell, with the atoms held. Those are the states that were stable in r²SCAN or might become so, and the hybrid hasn't tested any other charge. The valence-band top is the perfect cell's highest level, moved by r²SCAN's step from its k-point to the true top, and the gap of 6.6 eV is HSE06's by our DFT code.", "Its levels in HSE06 aren't settled, since not every run finished soundly.", "Counting from the valence-band top, the study from r²SCAN's energies, in the same gap, has (+2/+1) at 0.28 eV; (+1/−1) at 0.98 eV; (−1/−2) at 3.01 eV. Not all of that study's levels are settled.", "These further numbers aren't settled. By HSE06's own states, at +2, +1, −1 and −2, (+2/+1) lies 0.23 eV above the valence-band top, (+1/−1) lies 1.05 eV above the valence-band top and (−1/−2) lies 2.96 eV above the valence-band top.", "The remaining notes are on the crystal's structure and ground state.", "The crystal lies 9 meV per atom above another structure of this formula, a measured one (COD 1548551) in space group P2_1/c."]}, "run_times": {"this_property": ["Our DFT code, r²SCAN single point (20 atoms, 48 k-points): 9 s on 4 vCPUs (AMD EPYC).", "Our DFT code, HSE06 single point with band energies (20 atoms, 36 k-points, bands at 1 k-point): 38 s on 16 vCPUs (AMD EPYC).", "Our DFT code, r²SCAN single point with band energies (20 atoms, 90 k-points, bands at 4 k-points): 12 s on 4 vCPUs (AMD EPYC).", "Our DFT code, r²SCAN DFPT Γ-point phonons, permittivity and Born charges with their ground state (20 atoms, 48 k-points, further k-points of its own for the field's response): 43 s on 16 vCPUs (AMD EPYC).", "pydefect, finite-size charge corrections, 29 runs: 2 to 4 s each on 4 vCPUs, summing to 79 s.", "Its runs, timed or not, include those on the perfect crystal, and the semilocal search for the defect's structures."]}}